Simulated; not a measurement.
{"formula": "Cu(O2)(SeO3)", "space_group": "P2_12_12_1", "property": "band gap and magnetic moments under pressure", "method": {"name": "r²SCAN, from cells of slightly less and more volume with the shape and atoms relaxed, at 0 K", "program": "dft", "known_error": "In our tests of r²SCAN on nine mostly stiff crystals without moments, the gap's dE/d ln V was on average 1.0 eV from the measured one and its dE/dP 7 meV per GPa, though a soft crystal's error per GPa can be many times that, and those tests say nothing of a magnet's slopes."}, "notes": ["The remaining notes are on the crystal's structure and ground state.", "r²SCAN can choose the wrong magnetic order, or give one to a crystal that really has none."], "caution": "Some of these results are doubtful; see the notes after them.", "values": {"gap_slope_with_pressure_meV_per_GPa": -50.2, "gap_slope_with_log_volume_eV": 0.76, "least_direct_gap_slope_with_log_volume_eV": 0.62, "log_moment_slope_with_log_volume": 0.42, "hydrostatic_bulk_modulus_GPa": 15.1}, "structure": {"cell": {"a": 5.232, "b": 7.268, "c": 10.704}, "sites": [["Cu", "4a", 0.2571, 0.0343, 0.4028], ["Se", "4a", 0.0924, 0.1852, 0.1383], ["O", "4a", 0.0202, 0.0938, 0.2815], ["O", "4a", 0.0608, 0.7218, 0.9042], ["O", "4a", 0.0805, 0.6098, 0.8194], ["O", "4a", 0.0643, 0.9881, 0.0514], ["O", "4a", 0.2001, 0.7774, 0.3968]], "relaxed_in": "r²SCAN", "starting_structure": "a calculated one from the Alexandria database"}, "ground_state": {"method": "r²SCAN", "program": "dft", "energy_above_hull_meV_per_atom": 123, "band_gap_eV": 1.21, "magnetic_order": "antiferromagnetic"}, "notes_on_the_results": {"notes": ["With 2% less and more volume (steps of 0.02 in ln V), and the shape and atoms relaxed, in the same magnetic order, the pressure changes by +0.33 and −0.27 GPa, which is a bulk modulus of 15.1 GPa. Each 1% of volume changes a by 0.84%, b by 0.03% and c by 0.13%.", "The r²SCAN gap changes by −15 meV when squeezed and by +15 meV when stretched, so dE/d ln V is 0.76 eV and dE/dP is −50.2 meV per GPa.", "The least direct gap changes by −14 meV when squeezed and by +10 meV when stretched, so its dE/d ln V is 0.62 eV and its dE/dP is −41.4 meV per GPa.", "The integral of the spin density's size, which is 0.35 μB per atom, changes by −0.86% when squeezed and by +0.82% when stretched, so d ln m/d ln V is 0.42.", "A slope of under 1 eV in the volume is within the method's error, so even its sign is unsure.", "The remaining notes are on the crystal's structure and ground state.", "Another structure of this formula, one from the Materials Project in space group P2_1/c, lies 39 meV per atom below the crystal.", "Without a U, the gap in r²SCAN of a compound with moments on an open d shell can be several times too narrow."]}, "run_times": {"this_property": ["r²SCAN relaxation in a fixed cell, 6 runs (28 atoms, 108 k-points, spin-polarised): from 2.1 min (2 steps) to 7.1 min (8 steps) on 16 vCPUs (Intel Xeon), summing to 27 min.", "r²SCAN single point with band energies, 3 runs (28 atoms, 108 k-points, spin-polarised): from 61 s (bands at 39 k-points) to 1.7 min (bands at 40 k-points) on 16 vCPUs, summing to 4.1 min.", "Together these used 8.4 vCPU-hours."]}}